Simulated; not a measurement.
{"formula": "CsCuPSe3", "space_group": "P2_1/c", "property": "effective masses", "method": {"name": "r²SCAN+rVV10 without spin–orbit coupling or phonons, as the bare bands' conductivity masses, averaged over each edge's carriers at 300 K", "program": "The DFT code and BoltzTraP2 26.3.1", "known_error": "In our tests against HSE06 with spin–orbit coupling, r²SCAN's mean masses were 8% off for the electrons of 12 semiconductors and 13% off for the holes of nine, which were mostly too light."}, "notes": ["A carrier's mass is the harmonic mean over directions.", "The distance to the next band is the least at one k-point, among the states within 0.1 eV of the edge.", "Coordinates of k are in the reciprocal axes of the conventional cell.", "The remaining notes are on the crystal's structure and ground state.", "r²SCAN+rVV10 puts Cu's and Ag's filled d levels too high, so such a compound's gap is typically 0.6 to 1.1 eV too narrow, and can close."], "structure": {"cell": {"a": 9.89, "b": 13.044, "c": 10.588, "beta": 102.39}, "sites": [["Cs", "4e", 0.1152, 0.1782, 0.1208], ["Cs", "4e", 0.3679, 0.6558, 0.8413], ["Cu", "4e", 0.0447, 0.0496, 0.4052], ["Cu", "4e", 0.4759, 0.5982, 0.4647], ["P", "4e", 0.2173, 0.0381, 0.8335], ["P", "4e", 0.2855, 0.5416, 0.1661], ["Se", "4e", 0.0012, 0.0807, 0.7561], ["Se", "4e", 0.1387, 0.6687, 0.1118], ["Se", "4e", 0.2457, 0.5761, 0.4891], ["Se", "4e", 0.2762, 0.076, 0.5151], ["Se", "4e", 0.348, 0.1757, 0.8783], ["Se", "4e", 0.498, 0.5921, 0.2451]], "relaxed_in": "r²SCAN+rVV10", "starting_structure": "a calculated one from the Materials Project"}, "values": {"electron_mass_mₑ": 0.7, "electron_masses_by_direction_mₑ": {"along b": 0.56, "at 6° from [10−1]": 0.67, "at 10° from [101]": 0.98}, "electron_density_of_states_mass_mₑ": 1.0, "effective_density_of_conduction_states_at_300_K_per_cm3": 2.6e+19, "conduction_bottom_at": "near k = (0.3, 0, 0.3)", "distance_to_the_next_conduction_band_eV": 0.1, "hole_mass_mₑ": 1.6, "hole_masses_by_direction_mₑ": {"at 5° from the normal to the ab plane": 1.1, "along b": 1.7, "at 5° from a": 2.5}, "hole_density_of_states_mass_mₑ": 1.4, "effective_density_of_valence_states_at_300_K_per_cm3": 4.3e+19, "valence_top_at": "Γ", "distance_to_the_next_valence_band_eV": 0.04}, "ground_state": {"method": "r²SCAN+rVV10", "program": "dft", "energy_above_hull_meV_per_atom": 0, "magnetic_order": "none"}, "run_times": {"this_property": ["r²SCAN+rVV10 single point with band energies, 7 runs (48 atoms, 8 k-points): from 29 s (bands at 1 k-point) to 11 min (bands at 320 k-points) on 16 vCPUs, summing to 35 min.", "BoltzTraP2, band interpolation and Boltzmann transport (48 atoms, 12 bands, 430 irreducible k-points): 9 s on 4 vCPUs (AMD EPYC).", "Together these used 9.3 vCPU-hours."]}}